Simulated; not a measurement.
{"formula": "K2InGaF6", "space_group": "R-3", "property": "relaxed structure and formation energy", "method": {"name": "r²SCAN", "program": "dft", "known_error": "On oxides and halides in our tests, it missed measured formation enthalpies by 0.07 eV per atom and volumes by 1% on average. Its competing phases and elements may have used any of our builds. Put on one zero, their energies agreed within 0.13 meV per atom in nine of ten, but about one magnetic run in fifty ended in another state."}, "notes": ["A learned potential took the relaxation's first steps, and DFT finished it. No distortion of lower symmetry was looked for, except any that an order of spins or orbitals brings, so the crystal may be unstable against one.", "The hull is built from a list of measured and predicted phases of these elements, in the same method. Most of those were relaxed by a learned potential and then loosely by DFT, which in a few left the potential's cell as it was.", "The formation energy is relative to bcc K, tetragonal In, α-Ga and F₂ molecules.", "The gap of a halide in r²SCAN is typically 25 to 35% too narrow, by our tests."], "values": {"formation_energy_eV_per_atom": -2.765, "energy_above_hull_meV_per_atom": 66, "cohesive_energy_eV_per_atom": 3.99, "band_gap_eV": 3.82, "gap_is_direct": false, "least_direct_gap_eV": 4.07, "density_g_per_cm3": 3.71, "volume_Å3_per_atom": 16.85, "magnetic_order": "none", "dimensions_of_bonding": 3, "is_polar": false, "nearest_neighbours_Å": {"Ga–F": 1.9, "In–F": 2.64, "K–F": 2.65}, "neighbours": {"K": "9 F (3 at 2.65, 3 at 2.82 and 3 at 3.37 Å) [3 more F at 3.78 Å]", "In": "6 F at 2.64 Å [InF₆ octahedron, angles 82 to 98°]", "Ga": "6 F at 1.90 Å [GaF₆ octahedron]", "F": "1 Ga at 1.90 Å, 1 In at 2.64 Å and 3 K (1 at 2.65, 1 at 2.82 and 1 at 3.37 Å)"}, "shortest_distances_of_other_pairs_Å": {"K–Ga": 3.46, "K–In": 3.77}, "lowest_mixture_of_other_formulas": [{"formula": "K2GaF5", "space_group": "C2/m", "share_of_atoms": 0.667, "formation_energy_eV_per_atom": -3.066, "structure_is_by_analogy": true}, {"formula": "KIn2F7", "space_group": "Immm", "share_of_atoms": 0.167, "formation_energy_eV_per_atom": -2.902, "structure_is_from": "the Materials Project"}, {"formula": "KGaF4", "space_group": "Pnma", "share_of_atoms": 0.1, "formation_energy_eV_per_atom": -3.027, "structure_is_from": "the Materials Project"}, {"formula": "In", "share_of_atoms": 0.067}], "energy_above_that_mixture_meV_per_atom": 66}, "structure": {"cell": {"a": 6.357, "c": 14.447}, "sites": [["K", "6c", 0, 0, 0.2606], ["In", "3a", 0, 0, 0], ["Ga", "3b", 0, 0, 0.5], ["F", "18f", 0.0415, 0.2622, 0.5764]], "relaxed_in": "r²SCAN", "before_relaxation": {"source": "a calculated one from the Alexandria database", "space_group": "R-3", "cell": {"a": 6.433, "c": 14.86}, "sites": [["K", "6c", 0, 0, 0.2612], ["In", "3a", 0, 0, 0], ["Ga", "3b", 0, 0, 0.5], ["F", "18f", 0.044, 0.2647, 0.5757]]}}, "notes_on_the_results": {"notes": ["Through its 6 F, In shares corners with 6 Ga. Through its 6 F, Ga shares corners with 6 In. That count leaves out K.", "Another structure of this formula, one from the Materials Project in space group Fm-3m, lies 139 meV per atom above the crystal.", "No moments survive from a start with parallel spins.", "The band gap is indirect, from the zone-boundary point k = (0, 0.5, 1) to the zone-boundary point k = (0, 0, 1.5). The least direct gap lies at the zone-boundary point k = (0, 0, 1.5). Here k is in the reciprocal axes of the conventional cell."]}, "run_times": {"relaxation_and_ground_state": ["The learned potential PET-MAD, first guess at the structure, which DFT may not use (10 atoms): 13 s on 4 vCPUs (AMD EPYC).", "r²SCAN single point, 2 runs (10 atoms): 8 s (6×6×6 k-mesh) and 14 s (4×4×4 k-mesh, spin-polarised) on 4 vCPUs (Intel Xeon).", "r²SCAN relaxation (10 atoms, 4×4×4 k-mesh, 4 steps): 13 s on 4 vCPUs (Intel Xeon).", "r²SCAN single point with band energies, 2 runs (10 atoms, 4×4×4 k-mesh): 12 s (bands at 33 k-points) and 13 s (bands at 80 k-points) on 4 vCPUs (Intel Xeon).", "Together these used 4.9 vCPU-minutes."]}}